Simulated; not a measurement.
{"formula": "HfSe2", "space_group": "P-3m1", "property": "Seebeck coefficient against doping and temperature", "of": {"carriers": "holes"}, "method": {"name": "Boltzmann equation at a constant relaxation time, on r²SCAN's bands with spin–orbit coupling and without rVV10", "program": "The DFT code and BoltzTraP2 26.3.1", "known_error": "In our tests on 18 doped crystals with gaps under 1 eV in r²SCAN, it missed 76 measured coefficients by 24 μV/K in the median, and nine in ten by under 100."}, "notes": ["BoltzTraP2 interpolated the bands from 461 k-points that symmetry leaves distinct, and misses further points near the edges by about 1 meV.", "Each mass is that of one parabolic band with as many holes and the same conductivity or Seebeck coefficient. Those are of the holes alone, and count the undoped crystal's own among them.", "The values without an axis are for grains of all orientations side by side.", "While one sign of carrier conducts, the coefficient depends on how the relaxation time changes with energy, and not on its length. The second set of values has scattering in proportion to the density of states, which in doped crystals missed measurements by more, nearly always falling short, and sometimes had the wrong sign.", "The highest power factor is sought among the dopings of 10¹⁷ to 10²¹ per cm³ that give the coefficient the carriers' own sign, and leave the Fermi level within 0.5 eV of the gap.", "Doping only moves the Fermi level in the static crystal's bands, which is crude at 10²¹ per cm³. Phonon drag and polarons are left out, and whether the crystal can be so doped or so heated isn't calculated.", "The remaining notes are on the crystal's structure and ground state.", "With spin–orbit coupling a gap in r²SCAN+rVV10 is usually too narrow, so it needn't be nearer the real one than the gap without."], "caution": "Some of these results are doubtful; see the notes after them.", "values": {"net_doping_per_cm3": [1e+18, 1e+19, 1e+20, 1e+21], "seebeck_coefficient_microvolt_per_K": {"300 K": [462, 274, 120, 30], "600 K": [517, 380, 197, 62], "900 K": [39, 332, 247, 93]}, "seebeck_coefficient_with_scattering_by_density_of_states_microvolt_per_K": {"300 K": [360, 181, 66, 13], "600 K": [472, 296, 131, 30], "900 K": [258, 326, 181, 50]}, "seebeck_coefficient_by_axis_microvolt_per_K": {"a": {"300 K": [450, 262, 115, 31], "600 K": [498, 374, 195, 65], "900 K": [-39, 304, 246, 97]}, "c": {"300 K": [515, 318, 134, 26], "600 K": [577, 398, 205, 54], "900 K": [388, 415, 248, 82]}}, "conductivity_over_relaxation_time_1e18_per_ohm_m_s": {"300 K": [0.066, 0.64, 5.8, 43], "600 K": [0.061, 0.56, 5.3, 42], "900 K": [0.35, 0.62, 4.9, 40]}, "conductivity_over_relaxation_time_by_axis_1e18_per_ohm_m_s": {"a": {"300 K": [0.08, 0.76, 6.3, 46], "600 K": [0.069, 0.63, 5.8, 45], "900 K": [0.43, 0.69, 5.4, 44]}, "c": {"300 K": [0.039, 0.4, 4.7, 36], "600 K": [0.046, 0.44, 4.5, 34], "900 K": [0.19, 0.47, 4.1, 32]}}, "undoped_seebeck_coefficient_microvolt_per_K": {"600 K": -7, "900 K": -30}, "undoped_seebeck_coefficient_with_scattering_by_density_of_states_microvolt_per_K": {"600 K": 344, "900 K": 224}, "undoped_seebeck_coefficient_by_axis_microvolt_per_K": {"a": {"600 K": -96, "900 K": -108}, "c": {"600 K": 435, "900 K": 363}}, "undoped_conductivity_over_relaxation_time_1e18_per_ohm_m_s": {"600 K": 0.023, "900 K": 0.35}, "undoped_conductivity_over_relaxation_time_by_axis_1e18_per_ohm_m_s": {"a": {"600 K": 0.029, "900 K": 0.44}, "c": {"600 K": 0.012, "900 K": 0.17}}, "undoped_carriers_of_each_sign_per_cm3": {"600 K": 2.2e+17, "900 K": 3.5e+18}, "fermi_level_below_the_valence_band_top_eV": {"300 K": [-0.07, 0.0, 0.09, 0.33], "600 K": [-0.2, -0.08, 0.06, 0.32], "900 K": [-0.26, -0.18, 0.01, 0.31]}, "conductivity_mass_in_electron_masses": {"300 K": [0.43, 0.44, 0.49, 0.66], "600 K": [0.5, 0.5, 0.53, 0.68], "900 K": [0.55, 0.55, 0.57, 0.7]}, "seebeck_mass_in_electron_masses": {"300 K": [0.79, 0.82, 0.97, 1.0], "600 K": [0.95, 0.96, 1.0, 1.1], "900 K": [1.0, 1.0, 1.0, 1.1]}, "highest_power_factor_over_relaxation_time_1e10_W_per_m_K2_s": {"300 K": 8.4, "600 K": 23, "900 K": 39}, "doping_at_that_power_factor_per_cm3": {"300 K": 1e+20, "600 K": 2e+20, "900 K": 4e+20}, "seebeck_coefficient_at_that_power_factor_microvolt_per_K": {"300 K": 108, "600 K": 140, "900 K": 146}, "gap_of_these_bands_eV": 0.64}, "structure": {"cell": {"a": 3.752, "c": 6.207}, "sites": [["Hf", "1a", 0, 0, 0], ["Se", "2d", "1/3", "2/3", 0.2511]], "relaxed_in": "r²SCAN+rVV10", "starting_structure": "a calculated one from the Materials Project"}, "ground_state": {"method": "r²SCAN+rVV10", "program": "dft", "energy_above_hull_meV_per_atom": 0, "magnetic_order": "none"}, "notes_on_the_results": {"notes": ["The undoped crystal's own electrons and holes change the coefficient by 10 μV/K or more up to 10¹⁸ per cm³ at 600 K and up to 10¹⁹ at 900 K, and the second set's often at heavier doping and lower temperature too. Those values hang on the gap, and on giving electrons and holes the same relaxation time. r²SCAN usually makes a gap too narrow. HSE06 gives these bands a gap of 0.96 eV.", "The bands have a gap of 0.64 eV, against a gap of 0.81 eV without spin–orbit coupling.", "Within 0.3 eV of their top, the valence bands have maxima at Γ (one valley) and at Γ (one valley, 0.03 eV lower).", "The undoped values hang on the gap, and the coefficient above all on the assumption that electrons and holes have the same relaxation time. At 600 and 900 K the two sets disagree even in its sign, so the bands alone don't settle it. At 300 K the gap is too wide for the sums to give them.", "The remaining notes are on the crystal's structure and ground state.", "At its size, the gap in r²SCAN+rVV10 is typically 20 to 40% too narrow, by our tests, and can be under half the real one."]}, "run_times": {"this_property": ["r²SCAN single point, 2 runs (3 atoms): 2 s (144 k-points) and 4 s (600 k-points) on 4 vCPUs (AMD EPYC).", "r²SCAN single point with band energies, 3 runs (3 atoms, 320 k-points): from 3 s (bands at 15 k-points) to 7 s (bands at 207 k-points) on 4 vCPUs, summing to 14 s.", "r²SCAN+SOC single point with band energies (3 atoms, 288 k-points, bands at 72 k-points): 76 s on 4 vCPUs (Intel Xeon).", "r²SCAN+SOC single point with band energies, 2 runs (3 atoms, 288 k-points): 17 s (bands at 246 k-points) and 38 s (bands at 183 k-points) on 16 vCPUs.", "BoltzTraP2, band interpolation and Boltzmann transport (3 atoms, 5 bands, 461 irreducible k-points): 13 s on 4 vCPUs (AMD EPYC).", "BoltzTraP2, band interpolation and search for valleys (3 atoms, 5 bands, 461 irreducible k-points): 8 s on 4 vCPUs (AMD EPYC).", "Together these used 22 vCPU-minutes."]}}